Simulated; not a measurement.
{"formula": "MnCO3", "space_group": "R-3c", "property": "relaxed structure and ground state", "method": {"name": "rev-vdW-DF2", "program": "VASP 6.6.1", "in_general": "The crystal is relaxed with density functional theory in VASP, a plane-wave PAW code, using rev-vdW-DF2, a nonlocal van der Waals functional, with spin. DFT starts from a learned potential's guess (PET-MAD or PET-OMat) where that lies near the starting structure, and from the starting structure too where the guess goes far. A few collinear magnetic orders are tried wherever a moment survives, and the relaxation keeps the starting symmetry unless such an order lowers it. All this is at 0 K, for perfectly ordered crystals, without zero-point energy, spin–orbit coupling or a Hubbard U. VASP gives the energies, forces and stresses, and our own optimiser moves the atoms and the cell, with the stress corrected for the finite cutoff.", "caveats": ["This functional's exchange is a GGA's, which makes a magnetic insulator's gap far too narrow, or closes it. In our test rev-vdW-DF2 gave NiCl₂ 1.0 eV, where HSE06 gave 4.2."]}, "notes": ["This functional's exchange is a GGA's, which makes a magnetic insulator's gap far too narrow, or closes it. In our test rev-vdW-DF2 gave NiCl₂ 1.0 eV, where HSE06 gave 4.2."], "structure": {"cell": {"a": 4.778, "c": 15.475}, "sites": [["Mn", "6b", 0, 0, 0], ["C", "6a", 0, 0, 0.25], ["O", "18e", 0.2713, 0, 0.25]], "relaxed_in": "rev-vdW-DF2", "starting_structure": "a measured one from the Crystallography Open Database", "before_relaxation": {"space_group": "R-3c", "cell": {"a": 4.773, "c": 15.642}, "sites": [["Mn", "6b", 0, 0, 0], ["C", "6a", 0, 0, 0.25], ["O", "18e", 0.2695, 0, 0.25]]}}, "values": {"volume_Å3_per_atom": 10.2, "density_g_per_cm3": 3.74, "formation_energy_eV_per_atom": -1.522, "band_gap_eV": 2.19, "least_direct_gap_eV": 2.22, "magnetic_order": "antiferromagnetic", "net_spin_moment_μB_per_formula_unit": 0.0, "largest_atomic_spin_moment_μB": 4.15}, "measured": ["Measured at an unlisted temperature: a = 4.773 Å and c = 15.642 Å (Maslen et al., Acta Crystallographica B, 1995; COD 2101387). The relaxed volume is 0.9% smaller. In the measured cell, the relaxed fractional coordinates put every atom within 0.01 Å of its measured place."], "notes_on_the_results": {"notes": ["Relaxed MnCO₃: space group R-3c, 10 atoms in the primitive cell, 10.20 Å³ per atom, 3.74 g/cm³", "Neighbours: Mn has 6 O at 2.18 Å [MnO₆ octahedron]. C has 3 O at 1.30 Å. O has 1 C at 1.30 Å and 2 Mn at 2.18 Å. The shortest Mn–Mn distance is 3.78 Å.", "Formation energy: −1.522 eV per atom, from antiferromagnetic γ-Mn (space group I4/mmm, not its usual form), graphite (space group P6_3/mmc) and O₂ molecules.", "Magnetism: antiferromagnetic, with no net moment. Spins are opposed in all of the Mn–Mn pairs at 3.78 Å and in none at 4.78 Å. The spins form alternating (001) layers, 2.6 Å apart. The moments within atomic spheres, whose radii are about 0.4 of each atom's shortest bond and so grow with it, are Mn ±4.15 μB.", "This is the lowest state found from six collinear starts. On the structure relaxed from parallel spins, rougher runs with fewer k-points give the states these energies in meV per Mn, by the share of Mn–Mn pairs that are opposed: this order (all at 3.79 Å and none at 4.79 Å), −43; 2/3 at 3.79 Å and 2/3 at 4.79 Å, −31; half at 3.79 Å and 2/3 at 4.79 Å, −27; 1/3 at 3.79 Å and 2/3 at 4.79 Å, −25; parallel, 0. With each relaxed and with the full k-points, this state lies 45 meV per Mn below parallel spins. The list leaves out further states, from −22 up.", "Band gap (rev-vdW-DF2): 2.19 eV, indirect, from the zone-boundary point k = (0.5, 0, 0.5) to the zone-boundary point k = (0, 0, 1.5). The least direct gap is 2.22 eV, at the zone-boundary point k = (0, 0, 1.5). Here k is in the reciprocal axes of the conventional cell."]}, "run_times": {"this_calculation": ["VASP, rev-vdW-DF2 single point, 6 runs (10 atoms, spin-polarised): from 32 s (50 k-points, light settings) to 95 s (200 k-points) on 16 vCPUs, summing to 5.1 min.", "VASP, rev-vdW-DF2 single point, 4 runs (20 atoms, spin-polarised, light settings): from 36 s (25 k-points) to 80 s (32 k-points) on 32 vCPUs, summing to 4.2 min.", "The learned potential PET-OMat, finite-difference Hessian to precondition DFT's relaxation, 2 runs (10 atoms): 10 to 14 s each on 4 vCPUs (Intel Xeon).", "VASP, rev-vdW-DF2 relaxation, 2 runs (10 atoms, 4×4×4 k-mesh, spin-polarised): 1.8 min (3 steps) and 2.3 min (4 steps) on 16 vCPUs (Intel Xeon).", "VASP, rev-vdW-DF2 single point with band energies (10 atoms, 200 k-points, bands at 189 k-points, spin-polarised): 3.5 min on 16 vCPUs (Intel Xeon).", "Together these used 5.7 vCPU-hours."]}}